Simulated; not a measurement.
{"formula": "Er4Si2O7S3", "space_group": "I4_1/amd", "property": "electric field gradients and quadrupole couplings", "method": {"name": "r²SCAN", "program": "our DFT code", "known_error": "In our tests on 74 crystals, 83 quadrupole couplings of various elements lay typically 10% from the measured ones, and within 25% four times in five, though small ones can be far off."}, "notes": ["The gradients are for atoms at rest. Vzz is the tensor's principal value of largest size. A coupling is the size of eQVzz/h, for the isotope's tabulated quadrupole moment Q (Stone, IAEA, INDC(NDS)-0833, 2021). A site's number counts its element's sites in the structure's order.", "Any hyperfine field from the 4f moments of Er is left out.", "The remaining notes are on the crystal's structure and ground state.", "Er is calculated as trivalent, with its 4f electrons held in the core, so their moment and levels are left out. Its PAW file is pslibrary's, regenerated with an added f projector that was set by agreement with VASP.", "The gap in r²SCAN is usually too narrow, but the 4f levels that are left out, above all Pr's and Tb's, can really lie inside a wide gap, and make the real one narrower still."], "caution": "Some of these results are doubtful; see the notes after them.", "structure": {"origin_choice": 2, "cell": {"a": 11.568, "c": 13.473}, "sites": [["Er", "16g", 0.1723, 0.4223, 0.875], ["Er", "16h", 0, 0.0136, 0.3404], ["Si", "16h", 0, 0.1245, 0.0957], ["O", "8e", 0, 0.25, 0.1491], ["O", "16h", 0, 0.016, 0.1736], ["O", "32i", 0.1239, 0.1087, 0.041], ["S", "4a", 0, 0.75, 0.125], ["S", "4b", 0, 0.25, 0.375], ["S", "16f", 0.3542, 0, 0]], "relaxed_in": "r²SCAN", "starting_structure": "a measured one from the Crystallography Open Database"}, "values": {"sites": {"Er1": {"Vzz_1e21_V_per_m2": null}, "Er2": {"Vzz_1e21_V_per_m2": null}, "Si": {"Vzz_1e21_V_per_m2": 2.78, "asymmetry": 0.94}, "O1": {"Vzz_1e21_V_per_m2": 7.13, "asymmetry": 0.28, "Vzz_axis": "at right angles to c", "isotope": "17O", "quadrupole_coupling_size_MHz": 4.41, "highest_NQR_line_MHz": 1.3}, "O2": {"Vzz_1e21_V_per_m2": 3.25, "asymmetry": 0.62, "Vzz_axis": "towards a neighbouring Si", "isotope": "17O", "quadrupole_coupling_size_MHz": 2.01, "highest_NQR_line_MHz": 0.567}, "O3": {"Vzz_1e21_V_per_m2": 4.19, "asymmetry": 0.48, "Vzz_axis": "at 13° to its shortest bond (to Si)", "isotope": "17O", "quadrupole_coupling_size_MHz": 2.6, "highest_NQR_line_MHz": 0.747}, "S1": {"Vzz_1e21_V_per_m2": -4.87, "asymmetry": 0.0, "isotope": "33S", "quadrupole_coupling_size_MHz": 8.16, "highest_NQR_line_MHz": 4.08}, "S2": {"Vzz_1e21_V_per_m2": -6.4, "asymmetry": 0.0, "isotope": "33S", "quadrupole_coupling_size_MHz": 10.7, "highest_NQR_line_MHz": 5.37}, "S3": {"Vzz_1e21_V_per_m2": 3.75, "asymmetry": 0.23, "isotope": "33S", "quadrupole_coupling_size_MHz": 6.29, "highest_NQR_line_MHz": 3.17}}}, "ground_state": {"method": "r²SCAN", "program": "our DFT code", "energy_above_hull_meV_per_atom": 4, "magnetic_order_without_4f_moments": "none"}, "notes_on_the_results": {"notes": ["In 10²¹ V/m², Vzz comes out as −11.0 (asymmetry 0.87) at Er1 and −20.3 (asymmetry 0.12) at Er2. That isn't given as a value, since the 4f electrons are frozen as a round shell, which leaves out their own gradient.", "By Löwdin's projections, O1's p orbital along the axis of Vzz holds 1.60 electrons, and the two across it 1.78 each on average; O2's p orbital along the axis of Vzz holds 1.64 electrons, and the two across it 1.72 each on average; O3's p orbital along the axis of Vzz holds 1.63 electrons, and the two across it 1.73 each on average. These counts move charge from anions to cations, so they compare only between sites with like neighbours, and to about 0.03 electron. In our tests an imbalance of under 0.2 electron followed the gradient poorly.", "Where the asymmetry is near 1, Vzz's sign and axis say little."]}, "run_times": {"this_property": ["Our DFT code, r²SCAN single point with electric field gradients (64 atoms, 75 k-points): 34 s on 16 vCPUs (AMD EPYC).", "Our DFT code, r²SCAN single point (64 atoms, 75 k-points): 55 s on 16 vCPUs (AMD EPYC).", "Together these used 24 vCPU-minutes."]}}